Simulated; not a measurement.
{"material": "amorphous Nb₀.₇B₀.₃O₂.₂ on GaN", "family": "amorphous insulators on GaN and silicon carbide", "design": {"channel": "GaN", "host": "Nb", "guest": "B", "share": 0.3, "nitrogen": 0}, "what": "one periodic stack of amorphous Nb₀.₇B₀.₃O₂.₂ and GaN(0001), with two interfaces", "formula": "Ga120Nb24B10H18N120O84", "method": "Quenched from the melt with the learned potential PET-MAD, and partly relaxed in r²SCAN with the channel's inner planes held. The barriers use this stack's line-up, HSE06 edges for the channel, and dielectric-dependent PBE0 edges for the vibrating glass. The channel is two mirrored halves, whose backs are capped with hydrogen and face each other across a gap.", "check_against_measurements": {"summary": "Barriers for holes were compared with 18 photoemission values from three groups, mostly of simple oxides on GaN. A change of insulator within one group's values was 0.63 eV off, against 1.03 eV for predicting no change, but among the metal oxides alone it was hardly better than predicting no change. Barriers for electrons failed the same check (1.6 eV off, no better than no change), and oxynitrides, the interface's own dipole and the other properties are unchecked.", "properties": {"barrier for holes": {"bar": "missed, with an error in a change of 0.63 eV, where 0.5 was allowed and predicting no change gives 1.03", "least_change_taken_as_resolved": "0.65 eV"}}, "failed": {"barrier for electrons": "an error in a change of 1.63 eV, against a bar of 0.50 and 1.60 for predicting no change"}}, "known_limit": "Against 12 measured cases on GaN and SiC, ten of this method's conduction edges were within about 0.8 eV, as often high as low. MgO's was about 3 eV too low, and that of an oxide of Al and Ti 1.5 eV too high. So a change in the barrier for electrons between insulators was no better than predicting none.", "caveats": ["By our own rule, a cell is partly crystallised if its cations' strongest Bragg peak is over half a perfect crystal's. Glassy ones have 0.15 to 0.4 of it, and some lie between.", "The hybrid's gaps of these glasses can miss those of real films by about 2 eV either way. Silica's is 9.9 eV against a measured 8.9 (Afanas'ev and Stesmans, 2000), and MgO's barriers on GaN are 2.3 eV for holes and 0.1 for electrons, against a measured 1.2 and 2.8 (Supardan and colleagues, 2019)."], "quench_ps": 14.1, "partly_crystallised": false, "strongest_bragg_peak_of_the_cations": 0.237, "barriers_ev": {"electrons": 1.194, "holes": 1.103}, "r2scan_gap_at_one_k_point_ev": 2.215, "largest_force_left_ev_angstrom": 0.715, "structure_from_learned_potential": {"lattice_angstrom": [[9.567, 5.524, 0.0], [-9.567, 5.524, 0.0], [0.0, 0.0, 47.865]], "sites_fractional": [["Ga", 0.0033, 0.5068, 0.5814], ["Ga", 0.1641, 0.8364, 0.5853], ["Ga", 0.9912, 0.9999, 0.5886], ["Ga", 0.1657, 0.335, 0.586], ["Ga", 0.3304, 0.666, 0.584], ["Ga", 0.3308, 0.1687, 0.5875], ["Ga", 0.4941, 0.497, 0.588], ["Ga", 0.6679, 0.8418, 0.5866], ["Ga", 0.5007, 0.0005, 0.5869], ["Ga", 0.6657, 0.3346, 0.5867], ["Ga", 0.8326, 0.6668, 0.5862], ["Ga", 0.8322, 0.1724, 0.5834], ["N", 0.1702, 0.6746, 0.5707], ["N", 0.3343, 0.003, 0.5741], ["N", 0.1606, 0.1644, 0.5741], ["N", 0.3316, 0.4992, 0.5724], ["N", 0.5, 0.8338, 0.5728], ["N", 0.4989, 0.3342, 0.5732], ["N", 0.6636, 0.6696, 0.5755], ["N", 0.8307, 0.004, 0.5723], ["N", 0.6629, 0.1676, 0.5725], ["N", 0.8307, 0.4998, 0.5719], ["N", 0.9957, 0.8374, 0.573], ["N", 0.0012, 0.3366, 0.571], ["Ga", 0.1679, 0.6685, 0.5307], ["Ga", 0.3339, 0.0008, 0.5326], ["Ga", 0.1655, 0.1657, 0.5328], ["Ga", 0.3333, 0.4993, 0.5319], ["Ga", 0.5006, 0.8339, 0.532], ["Ga", 0.4997, 0.3333, 0.5325], ["Ga", 0.6657, 0.6668, 0.533], ["Ga", 0.8335, 0.0001, 0.5317], ["Ga", 0.6656, 0.1669, 0.5319], ["Ga", 0.8319, 0.4995, 0.5314], ["Ga", 0.9993, 0.8343, 0.5323], ["Ga", 0.0008, 0.3334, 0.531], ["N", 0.0, 0.5, 0.5185], ["N", 0.1667, 0.8333, 0.5185], ["N", 0.0, 0.0, 0.5185], ["N", 0.1667, 0.3333, 0.5185], ["N", 0.3333, 0.6667, 0.5185], ["N", 0.3333, 0.1667, 0.5185], ["N", 0.5, 0.5, 0.5185], ["N", 0.6667, 0.8333, 0.5185], ["N", 0.5, 0.0, 0.5185], ["N", 0.6667, 0.3333, 0.5185], ["N", 0.8333, 0.6667, 0.5185], ["N", 0.8333, 0.1667, 0.5185], ["Ga", 0.0, 0.5, 0.4777], ["Ga", 0.1667, 0.8333, 0.4777], ["Ga", 0.0, 0.0, 0.4777], ["Ga", 0.1667, 0.3333, 0.4777], ["Ga", 0.3333, 0.6667, 0.4777], ["Ga", 0.3333, 0.1667, 0.4777], ["Ga", 0.5, 0.5, 0.4777], ["Ga", 0.6667, 0.8333, 0.4777], ["Ga", 0.5, 0.0, 0.4777], ["Ga", 0.6667, 0.3333, 0.4777], ["Ga", 0.8333, 0.6667, 0.4777], ["Ga", 0.8333, 0.1667, 0.4777], ["N", 0.1667, 0.6667, 0.4643], ["N", 0.3333, 1.0, 0.4643], ["N", 0.1667, 0.1667, 0.4643], ["N", 0.3333, 0.5, 0.4643], ["N", 0.5, 0.8333, 0.4643], ["N", 0.5, 0.3333, 0.4643], ["N", 0.6667, 0.6667, 0.4643], ["N", 0.8333, 1.0, 0.4643], ["N", 0.6667, 0.1667, 0.4643], ["N", 0.8333, 0.5, 0.4643], ["N", 0.0, 0.8333, 0.4643], ["N", 1.0, 0.3333, 0.4643], ["Ga", 0.1667, 0.6667, 0.4234], ["Ga", 0.3333, 1.0, 0.4234], ["Ga", 0.1667, 0.1667, 0.4234], ["Ga", 0.3333, 0.5, 0.4234], ["Ga", 0.5, 0.8333, 0.4234], ["Ga", 0.5, 0.3333, 0.4234], ["Ga", 0.6667, 0.6667, 0.4234], ["Ga", 0.8333, 1.0, 0.4234], ["Ga", 0.6667, 0.1667, 0.4234], ["Ga", 0.8333, 0.5, 0.4234], ["Ga", 0.0, 0.8333, 0.4234], ["Ga", 1.0, 0.3333, 0.4234], ["N", 0.0, 0.5, 0.41], ["N", 0.1667, 0.8333, 0.41], ["N", 0.0, 0.0, 0.41], ["N", 0.1667, 0.3333, 0.41], ["N", 0.3333, 0.6667, 0.41], ["N", 0.3333, 0.1667, 0.41], ["N", 0.5, 0.5, 0.41], ["N", 0.6667, 0.8333, 0.41], ["N", 0.5, 0.0, 0.41], ["N", 0.6667, 0.3333, 0.41], ["N", 0.8333, 0.6667, 0.41], ["N", 0.8333, 0.1667, 0.41], ["Ga", 0.0, 0.5, 0.3691], ["Ga", 0.1667, 0.8333, 0.3691], ["Ga", 0.0, 0.0, 0.3691], ["Ga", 0.1667, 0.3333, 0.3691], ["Ga", 0.3333, 0.6667, 0.3691], ["Ga", 0.3333, 0.1667, 0.3691], ["Ga", 0.5, 0.5, 0.3691], ["Ga", 0.6667, 0.8333, 0.3691], ["Ga", 0.5, 0.0, 0.3691], ["Ga", 0.6667, 0.3333, 0.3691], ["Ga", 0.8333, 0.6667, 0.3691], ["Ga", 0.8333, 0.1667, 0.3691], ["N", 0.1667, 0.6667, 0.3558], ["N", 0.3333, 1.0, 0.3558], ["N", 0.1667, 0.1667, 0.3558], ["N", 0.3333, 0.5, 0.3558], ["N", 0.5, 0.8333, 0.3558], ["N", 0.5, 0.3333, 0.3558], ["N", 0.6667, 0.6667, 0.3558], ["N", 0.8333, 1.0, 0.3558], ["N", 0.6667, 0.1667, 0.3558], ["N", 0.8333, 0.5, 0.3558], ["N", 0.0, 0.8333, 0.3558], ["N", 1.0, 0.3333, 0.3558], ["H", 0.3333, 1.0, 0.3345], ["H", 0.1667, 0.1667, 0.3345], ["H", 0.3333, 0.5, 0.3345], ["H", 0.5, 0.8333, 0.3345], ["H", 0.6667, 0.6667, 0.3345], ["H", 0.6667, 0.1667, 0.3345], ["H", 0.8333, 0.5, 0.3345], ["H", 0.0, 0.8333, 0.3345], ["H", 1.0, 0.3333, 0.3345], ["Ga", 0.0016, 0.5002, 0.0008], ["Ga", 0.1691, 0.8362, 0.0012], ["Ga", 0.001, 0.0056, 0.9991], ["Ga", 0.1735, 0.3372, 0.9998], ["Ga", 0.3366, 0.6676, 0.0003], ["Ga", 0.337, 0.169, 0.9988], ["Ga", 0.5015, 0.5026, 0.0], ["Ga", 0.6676, 0.8362, 0.0068], ["Ga", 0.5067, 0.0067, 0.9999], ["Ga", 0.6679, 0.3391, 0.0022], ["Ga", 0.838, 0.6715, 0.9995], ["Ga", 0.8304, 0.1705, 0.9992], ["N", 0.1696, 0.6686, 0.013], ["N", 0.3372, 0.0022, 0.0128], ["N", 0.1694, 0.1675, 0.0126], ["N", 0.3376, 0.504, 0.0146], ["N", 0.5005, 0.8362, 0.0139], ["N", 0.4981, 0.3357, 0.014], ["N", 0.6704, 0.6695, 0.0135], ["N", 0.8336, 0.0047, 0.0137], ["N", 0.668, 0.1737, 0.0147], ["N", 0.838, 0.5063, 0.0137], ["N", 0.0023, 0.8393, 0.013], ["N", 0.0024, 0.3324, 0.0126], ["Ga", 0.1672, 0.6668, 0.0542], ["Ga", 0.3343, 0.001, 0.0539], ["Ga", 0.1676, 0.167, 0.0537], ["Ga", 0.3339, 0.5002, 0.0545], ["Ga", 0.4984, 0.8336, 0.055], ["Ga", 0.4989, 0.3331, 0.0544], ["Ga", 0.667, 0.6652, 0.0549], ["Ga", 0.8352, 0.0025, 0.0548], ["Ga", 0.667, 0.1675, 0.0546], ["Ga", 0.8342, 0.5009, 0.0544], ["Ga", 0.0002, 0.8343, 0.054], ["Ga", 0.0006, 0.3329, 0.0538], ["N", 0.0, 0.5, 0.0676], ["N", 0.1667, 0.8333, 0.0676], ["N", 0.0, 0.0, 0.0676], ["N", 0.1667, 0.3333, 0.0676], ["N", 0.3333, 0.6667, 0.0676], ["N", 0.3333, 0.1667, 0.0676], ["N", 0.5, 0.5, 0.0676], ["N", 0.6667, 0.8333, 0.0676], ["N", 0.5, 0.0, 0.0676], ["N", 0.6667, 0.3333, 0.0676], ["N", 0.8333, 0.6667, 0.0676], ["N", 0.8333, 0.1667, 0.0676], ["Ga", 0.0, 0.5, 0.1085], ["Ga", 0.1667, 0.8333, 0.1085], ["Ga", 0.0, 0.0, 0.1085], ["Ga", 0.1667, 0.3333, 0.1085], ["Ga", 0.3333, 0.6667, 0.1085], ["Ga", 0.3333, 0.1667, 0.1085], ["Ga", 0.5, 0.5, 0.1085], ["Ga", 0.6667, 0.8333, 0.1085], ["Ga", 0.5, 0.0, 0.1085], ["Ga", 0.6667, 0.3333, 0.1085], ["Ga", 0.8333, 0.6667, 0.1085], ["Ga", 0.8333, 0.1667, 0.1085], ["N", 0.1667, 0.6667, 0.1219], ["N", 0.3333, 1.0, 0.1219], ["N", 0.1667, 0.1667, 0.1219], ["N", 0.3333, 0.5, 0.1219], ["N", 0.5, 0.8333, 0.1219], ["N", 0.5, 0.3333, 0.1219], ["N", 0.6667, 0.6667, 0.1219], ["N", 0.8333, 1.0, 0.1219], ["N", 0.6667, 0.1667, 0.1219], ["N", 0.8333, 0.5, 0.1219], ["N", 0.0, 0.8333, 0.1219], ["N", 1.0, 0.3333, 0.1219], ["Ga", 0.1667, 0.6667, 0.1628], ["Ga", 0.3333, 1.0, 0.1628], ["Ga", 0.1667, 0.1667, 0.1628], ["Ga", 0.3333, 0.5, 0.1628], ["Ga", 0.5, 0.8333, 0.1628], ["Ga", 0.5, 0.3333, 0.1628], ["Ga", 0.6667, 0.6667, 0.1628], ["Ga", 0.8333, 1.0, 0.1628], ["Ga", 0.6667, 0.1667, 0.1628], ["Ga", 0.8333, 0.5, 0.1628], ["Ga", 0.0, 0.8333, 0.1628], ["Ga", 1.0, 0.3333, 0.1628], ["N", 0.0, 0.5, 0.1762], ["N", 0.1667, 0.8333, 0.1762], ["N", 0.0, 0.0, 0.1762], ["N", 0.1667, 0.3333, 0.1762], ["N", 0.3333, 0.6667, 0.1762], ["N", 0.3333, 0.1667, 0.1762], ["N", 0.5, 0.5, 0.1762], ["N", 0.6667, 0.8333, 0.1762], ["N", 0.5, 0.0, 0.1762], ["N", 0.6667, 0.3333, 0.1762], ["N", 0.8333, 0.6667, 0.1762], ["N", 0.8333, 0.1667, 0.1762], ["Ga", 0.0, 0.5, 0.217], ["Ga", 0.1667, 0.8333, 0.217], ["Ga", 0.0, 0.0, 0.217], ["Ga", 0.1667, 0.3333, 0.217], ["Ga", 0.3333, 0.6667, 0.217], ["Ga", 0.3333, 0.1667, 0.217], ["Ga", 0.5, 0.5, 0.217], ["Ga", 0.6667, 0.8333, 0.217], ["Ga", 0.5, 0.0, 0.217], ["Ga", 0.6667, 0.3333, 0.217], ["Ga", 0.8333, 0.6667, 0.217], ["Ga", 0.8333, 0.1667, 0.217], ["N", 0.1667, 0.6667, 0.2304], ["N", 0.3333, 1.0, 0.2304], ["N", 0.1667, 0.1667, 0.2304], ["N", 0.3333, 0.5, 0.2304], ["N", 0.5, 0.8333, 0.2304], ["N", 0.5, 0.3333, 0.2304], ["N", 0.6667, 0.6667, 0.2304], ["N", 0.8333, 1.0, 0.2304], ["N", 0.6667, 0.1667, 0.2304], ["N", 0.8333, 0.5, 0.2304], ["N", 0.0, 0.8333, 0.2304], ["N", 1.0, 0.3333, 0.2304], ["H", 0.3333, 1.0, 0.2517], ["H", 0.1667, 0.1667, 0.2517], ["H", 0.3333, 0.5, 0.2517], ["H", 0.5, 0.8333, 0.2517], ["H", 0.6667, 0.6667, 0.2517], ["H", 0.6667, 0.1667, 0.2517], ["H", 0.8333, 0.5, 0.2517], ["H", 0.0, 0.8333, 0.2517], ["H", 1.0, 0.3333, 0.2517], ["Nb", 0.6104, 0.4452, 0.935], ["Nb", 0.4777, 0.3645, 0.7839], ["O", 0.9147, 0.0811, 0.9181], ["Nb", 0.9997, 0.6677, 0.6447], ["O", 0.8264, 0.9547, 0.8644], ["O", 0.0578, 0.2319, 0.8636], ["O", 0.1472, 0.3021, 0.7841], ["O", 0.6799, 0.3686, 0.8648], ["O", 0.318, 0.1823, 0.6253], ["O", 0.9132, 0.3183, 0.9003], ["O", 0.2495, 0.2587, 0.6816], ["O", 0.2709, 0.5144, 0.6776], ["O", 0.5887, 0.873, 0.7638], ["O", 0.4604, 0.4631, 0.6253], ["O", 0.1651, 0.47, 0.9209], ["O", 0.1846, 0.628, 0.7503], ["B", 0.9501, 0.465, 0.7969], ["O", 0.337, 0.6588, 0.6224], ["O", 0.0017, 0.7385, 0.7826], ["O", 0.3617, 0.6596, 0.9623], ["B", 0.8354, 0.7142, 0.9344], ["O", 0.1227, 0.0974, 0.8273], ["O", 0.8084, 0.2827, 0.721], ["O", 0.1365, 0.1097, 0.9265], ["Nb", 0.0043, 0.4798, 0.9247], ["O", 0.1463, 0.8749, 0.7406], ["O", 0.7332, 0.6769, 0.6938], ["O", 0.5518, 0.6273, 0.8615], ["O", 0.635, 0.4723, 0.8086], ["O", 0.5437, 0.0118, 0.963], ["Nb", 0.2472, 0.2657, 0.8524], ["O", 0.3267, 0.8792, 0.7904], ["Nb", 0.7581, 0.5097, 0.838], ["O", 0.8469, 0.6405, 0.6236], ["O", 0.9392, 0.868, 0.7125], ["B", 0.8751, 0.7613, 0.6938], ["O", 0.965, 0.0205, 0.9626], ["O", 0.0047, 0.1856, 0.7181], ["O", 0.8452, 0.6862, 0.9616], ["O", 0.6905, 0.909, 0.6276], ["O", 0.5138, 0.9772, 0.6247], ["B", 0.6507, 0.5355, 0.6896], ["O", 0.0181, 0.9972, 0.7694], ["O", 0.4217, 0.4749, 0.7702], ["O", 0.9026, 0.4902, 0.8216], ["O", 0.9504, 0.8207, 0.9206], ["O", 0.8385, 0.0232, 0.6679], ["O", 0.6605, 0.1184, 0.9215], ["B", 0.0036, 0.0703, 0.9365], ["O", 0.7398, 0.1541, 0.8684], ["Nb", 0.3421, 0.5156, 0.9393], ["O", 0.4324, 0.6097, 0.9045], ["O", 0.6652, 0.3252, 0.6251], ["O", 0.9993, 0.4957, 0.9625], ["O", 0.8487, 0.2114, 0.6218], ["Nb", 0.8901, 0.1288, 0.8812], ["O", 0.7086, 0.1652, 0.6731], ["O", 0.1639, 0.8345, 0.9625], ["Nb", 0.1711, 0.7749, 0.7673], ["Nb", 0.6978, 0.7932, 0.8425], ["Nb", 0.1575, 0.1448, 0.7902], ["O", 0.6569, 0.3789, 0.9654], ["O", 0.1843, 0.7054, 0.6667], ["Nb", 0.5132, 0.9026, 0.7974], ["O", 0.6015, 0.3598, 0.7543], ["O", 0.3641, 0.6499, 0.7923], ["O", 0.795, 0.1751, 0.9623], ["O", 0.1417, 0.3449, 0.6245], ["O", 0.2844, 0.9812, 0.9106], ["O", 0.0814, 0.4882, 0.7963], ["O", 0.5252, 0.4838, 0.678], ["O", 0.2246, 0.3631, 0.9631], ["O", 0.7578, 0.8111, 0.7522], ["O", 0.8676, 0.6162, 0.7376], ["Nb", 0.1668, 0.3432, 0.701], ["O", 0.7604, 0.7946, 0.8095], ["Nb", 0.2366, 0.5097, 0.7727], ["O", 0.8918, 0.4584, 0.6599], ["O", 0.0011, 0.3115, 0.6777], ["Nb", 0.6896, 0.3147, 0.6633], ["B", 0.8306, 0.9775, 0.6411], ["O", 0.4076, 0.3771, 0.9224], ["Nb", 0.3315, 0.6843, 0.6596], ["O", 0.4936, 0.2384, 0.6685], ["B", 0.6923, 0.8854, 0.7469], ["Nb", 0.993, 0.357, 0.6397], ["Nb", 0.7103, 0.2669, 0.8957], ["B", 0.5722, 0.9173, 0.6394], ["O", 0.7177, 0.6293, 0.9194], ["O", 0.5657, 0.8519, 0.8316], ["O", 0.7028, 0.4445, 0.6966], ["Nb", 0.9349, 0.8193, 0.7506], ["O", 0.3212, 0.4472, 0.8676], ["O", 0.5165, 0.8462, 0.664], ["O", 0.1308, 0.8125, 0.6227], ["O", 0.8661, 0.4221, 0.7734], ["O", 0.7294, 0.9783, 0.7243], ["O", 0.3608, 0.318, 0.8197], ["B", 0.6659, 0.1006, 0.95], ["Nb", 0.8302, 0.1311, 0.7007], ["O", 0.0902, 0.6664, 0.9099], ["O", 0.9359, 0.9846, 0.6258], ["Nb", 0.1267, 0.8347, 0.9258], ["O", 0.3042, 0.1883, 0.8783], ["O", 0.7995, 0.4409, 0.9183], ["Nb", 0.3284, 0.1742, 0.922], ["O", 0.6036, 0.0819, 0.7998], ["O", 0.8104, 0.6769, 0.8532], ["O", 0.9585, 0.7442, 0.6754], ["O", 0.5218, 0.5264, 0.9616], ["O", 0.3531, 0.1632, 0.9602], ["B", 0.437, 0.5656, 0.8778], ["O", 0.2434, 0.4364, 0.7332], ["Nb", 0.7784, 0.4215, 0.7393], ["O", 0.0404, 0.5282, 0.6195], ["O", 0.5409, 0.2659, 0.9134], ["O", 0.3288, 0.1758, 0.7749], ["Nb", 0.3949, 0.3212, 0.653]]}, "structure_after_r2scan": {"lattice_angstrom": [[9.567, 5.524, 0.0], [-9.567, 5.524, 0.0], [0.0, 0.0, 47.865]], "sites_fractional": [["Ga", 0.0025, 0.5056, 0.5819], ["Ga", 0.1627, 0.8336, 0.5866], ["Ga", 0.9909, 0.9975, 0.5879], ["Ga", 0.1657, 0.334, 0.5858], ["Ga", 0.3302, 0.6648, 0.5845], ["Ga", 0.331, 0.1666, 0.587], ["Ga", 0.4939, 0.495, 0.588], ["Ga", 0.6677, 0.8398, 0.5865], ["Ga", 0.5007, 0.9988, 0.587], ["Ga", 0.6648, 0.3329, 0.5868], ["Ga", 0.8324, 0.6649, 0.5866], ["Ga", 0.832, 0.1714, 0.5836], ["N", 0.1698, 0.6732, 0.5712], ["N", 0.3331, 0.9996, 0.5743], ["N", 0.1606, 0.1633, 0.574], ["N", 0.3317, 0.4987, 0.5724], ["N", 0.4997, 0.8319, 0.5728], ["N", 0.4988, 0.3327, 0.5729], ["N", 0.6637, 0.6678, 0.5754], ["N", 0.8303, 0.0031, 0.5721], ["N", 0.6628, 0.1664, 0.5725], ["N", 0.8302, 0.4984, 0.572], ["N", 0.9959, 0.8351, 0.5731], ["N", 0.0009, 0.336, 0.5711], ["Ga", 0.1679, 0.6685, 0.5311], ["Ga", 0.3335, 1.0, 0.5328], ["Ga", 0.1655, 0.1658, 0.5327], ["Ga", 0.3333, 0.4995, 0.532], ["Ga", 0.5004, 0.8335, 0.5321], ["Ga", 0.4999, 0.3333, 0.5324], ["Ga", 0.6659, 0.6666, 0.5331], ["Ga", 0.8334, 0.0002, 0.5317], ["Ga", 0.6656, 0.1668, 0.532], ["Ga", 0.8319, 0.4994, 0.5316], ["Ga", 0.9995, 0.8338, 0.5324], ["Ga", 0.0007, 0.3335, 0.5311], ["N", 0.0, 0.5, 0.5185], ["N", 0.1667, 0.8333, 0.5185], ["N", 0.0, 0.0, 0.5185], ["N", 0.1667, 0.3333, 0.5185], ["N", 0.3333, 0.6667, 0.5185], ["N", 0.3333, 0.1667, 0.5185], ["N", 0.5, 0.5, 0.5185], ["N", 0.6667, 0.8333, 0.5185], ["N", 0.5, 0.0, 0.5185], ["N", 0.6667, 0.3333, 0.5185], ["N", 0.8333, 0.6667, 0.5185], ["N", 0.8333, 0.1667, 0.5185], ["Ga", 0.0, 0.5, 0.4777], ["Ga", 0.1667, 0.8333, 0.4777], ["Ga", 0.0, 0.0, 0.4777], ["Ga", 0.1667, 0.3333, 0.4777], ["Ga", 0.3333, 0.6667, 0.4777], ["Ga", 0.3333, 0.1667, 0.4777], ["Ga", 0.5, 0.5, 0.4777], ["Ga", 0.6667, 0.8333, 0.4777], ["Ga", 0.5, 0.0, 0.4777], ["Ga", 0.6667, 0.3333, 0.4777], ["Ga", 0.8333, 0.6667, 0.4777], ["Ga", 0.8333, 0.1667, 0.4777], ["N", 0.1667, 0.6667, 0.4643], ["N", 0.3333, 1.0, 0.4643], ["N", 0.1667, 0.1667, 0.4643], ["N", 0.3333, 0.5, 0.4643], ["N", 0.5, 0.8333, 0.4643], ["N", 0.5, 0.3333, 0.4643], ["N", 0.6667, 0.6667, 0.4643], ["N", 0.8333, 1.0, 0.4643], ["N", 0.6667, 0.1667, 0.4643], ["N", 0.8333, 0.5, 0.4643], ["N", 0.0, 0.8333, 0.4643], ["N", 1.0, 0.3333, 0.4643], ["Ga", 0.1667, 0.6667, 0.4234], ["Ga", 0.3333, 1.0, 0.4234], ["Ga", 0.1667, 0.1667, 0.4234], ["Ga", 0.3333, 0.5, 0.4234], ["Ga", 0.5, 0.8333, 0.4234], ["Ga", 0.5, 0.3333, 0.4234], ["Ga", 0.6667, 0.6667, 0.4234], ["Ga", 0.8333, 1.0, 0.4234], ["Ga", 0.6667, 0.1667, 0.4234], ["Ga", 0.8333, 0.5, 0.4234], ["Ga", 0.0, 0.8333, 0.4234], ["Ga", 1.0, 0.3333, 0.4234], ["N", 0.0, 0.5, 0.41], ["N", 0.1667, 0.8333, 0.41], ["N", 0.0, 0.0, 0.41], ["N", 0.1667, 0.3333, 0.41], ["N", 0.3333, 0.6667, 0.41], ["N", 0.3333, 0.1667, 0.41], ["N", 0.5, 0.5, 0.41], ["N", 0.6667, 0.8333, 0.41], ["N", 0.5, 0.0, 0.41], ["N", 0.6667, 0.3333, 0.41], ["N", 0.8333, 0.6667, 0.41], ["N", 0.8333, 0.1667, 0.41], ["Ga", 0.0, 0.5, 0.3691], ["Ga", 0.1667, 0.8333, 0.3691], ["Ga", 0.0, 0.0, 0.3691], ["Ga", 0.1667, 0.3333, 0.3691], ["Ga", 0.3333, 0.6667, 0.3691], ["Ga", 0.3333, 0.1667, 0.3691], ["Ga", 0.5, 0.5, 0.3691], ["Ga", 0.6667, 0.8333, 0.3691], ["Ga", 0.5, 0.0, 0.3691], ["Ga", 0.6667, 0.3333, 0.3691], ["Ga", 0.8333, 0.6667, 0.3691], ["Ga", 0.8333, 0.1667, 0.3691], ["N", 0.1667, 0.6667, 0.3558], ["N", 0.3333, 1.0, 0.3558], ["N", 0.1667, 0.1667, 0.3558], ["N", 0.3333, 0.5, 0.3558], ["N", 0.5, 0.8333, 0.3558], ["N", 0.5, 0.3333, 0.3558], ["N", 0.6667, 0.6667, 0.3558], ["N", 0.8333, 1.0, 0.3558], ["N", 0.6667, 0.1667, 0.3558], ["N", 0.8333, 0.5, 0.3558], ["N", 0.0, 0.8333, 0.3558], ["N", 1.0, 0.3333, 0.3558], ["H", 0.3333, 1.0, 0.3345], ["H", 0.1667, 0.1667, 0.3345], ["H", 0.3333, 0.5, 0.3345], ["H", 0.5, 0.8333, 0.3345], ["H", 0.6667, 0.6667, 0.3345], ["H", 0.6667, 0.1667, 0.3345], ["H", 0.8333, 0.5, 0.3345], ["H", 0.0, 0.8333, 0.3345], ["H", 1.0, 0.3333, 0.3345], ["Ga", 0.0005, 0.4982, 0.0004], ["Ga", 0.1677, 0.8339, 0.0005], ["Ga", 0.9999, 0.0025, 0.9991], ["Ga", 0.1713, 0.334, 0.9988], ["Ga", 0.3362, 0.6648, 1.0], ["Ga", 0.3359, 0.1675, 0.9986], ["Ga", 0.4998, 0.4997, 0.0003], ["Ga", 0.6671, 0.8346, 0.0064], ["Ga", 0.5059, 0.0043, 0.9999], ["Ga", 0.6664, 0.3352, 0.0025], ["Ga", 0.8345, 0.6664, 0.9983], ["Ga", 0.8296, 0.1678, 0.9993], ["N", 0.1692, 0.6671, 0.0127], ["N", 0.3358, 0.0002, 0.0126], ["N", 0.1681, 0.1654, 0.0125], ["N", 0.3351, 0.5001, 0.0143], ["N", 0.4994, 0.8335, 0.0139], ["N", 0.4969, 0.3334, 0.0143], ["N", 0.6695, 0.6677, 0.0133], ["N", 0.8335, 0.0025, 0.0138], ["N", 0.6672, 0.1703, 0.015], ["N", 0.8366, 0.5037, 0.0135], ["N", 0.9989, 0.834, 0.0124], ["N", 0.0016, 0.3309, 0.0125], ["Ga", 0.1671, 0.6667, 0.0539], ["Ga", 0.334, 0.0008, 0.0536], ["Ga", 0.1675, 0.167, 0.0535], ["Ga", 0.3332, 0.4995, 0.0543], ["Ga", 0.4983, 0.8334, 0.0549], ["Ga", 0.4986, 0.3327, 0.0544], ["Ga", 0.6671, 0.6651, 0.0546], ["Ga", 0.835, 0.0022, 0.0547], ["Ga", 0.6668, 0.1671, 0.0547], ["Ga", 0.8341, 0.5008, 0.0542], ["Ga", 0.9994, 0.8334, 0.0536], ["Ga", 0.0006, 0.3328, 0.0535], ["N", 0.0, 0.5, 0.0676], ["N", 0.1667, 0.8333, 0.0676], ["N", 0.0, 0.0, 0.0676], ["N", 0.1667, 0.3333, 0.0676], ["N", 0.3333, 0.6667, 0.0676], ["N", 0.3333, 0.1667, 0.0676], ["N", 0.5, 0.5, 0.0676], ["N", 0.6667, 0.8333, 0.0676], ["N", 0.5, 0.0, 0.0676], ["N", 0.6667, 0.3333, 0.0676], ["N", 0.8333, 0.6667, 0.0676], ["N", 0.8333, 0.1667, 0.0676], ["Ga", 0.0, 0.5, 0.1085], ["Ga", 0.1667, 0.8333, 0.1085], ["Ga", 0.0, 0.0, 0.1085], ["Ga", 0.1667, 0.3333, 0.1085], ["Ga", 0.3333, 0.6667, 0.1085], ["Ga", 0.3333, 0.1667, 0.1085], ["Ga", 0.5, 0.5, 0.1085], ["Ga", 0.6667, 0.8333, 0.1085], ["Ga", 0.5, 0.0, 0.1085], ["Ga", 0.6667, 0.3333, 0.1085], ["Ga", 0.8333, 0.6667, 0.1085], ["Ga", 0.8333, 0.1667, 0.1085], ["N", 0.1667, 0.6667, 0.1219], ["N", 0.3333, 1.0, 0.1219], ["N", 0.1667, 0.1667, 0.1219], ["N", 0.3333, 0.5, 0.1219], ["N", 0.5, 0.8333, 0.1219], ["N", 0.5, 0.3333, 0.1219], ["N", 0.6667, 0.6667, 0.1219], ["N", 0.8333, 1.0, 0.1219], ["N", 0.6667, 0.1667, 0.1219], ["N", 0.8333, 0.5, 0.1219], ["N", 0.0, 0.8333, 0.1219], ["N", 1.0, 0.3333, 0.1219], ["Ga", 0.1667, 0.6667, 0.1628], ["Ga", 0.3333, 1.0, 0.1628], ["Ga", 0.1667, 0.1667, 0.1628], ["Ga", 0.3333, 0.5, 0.1628], ["Ga", 0.5, 0.8333, 0.1628], ["Ga", 0.5, 0.3333, 0.1628], ["Ga", 0.6667, 0.6667, 0.1628], ["Ga", 0.8333, 1.0, 0.1628], ["Ga", 0.6667, 0.1667, 0.1628], ["Ga", 0.8333, 0.5, 0.1628], ["Ga", 0.0, 0.8333, 0.1628], ["Ga", 1.0, 0.3333, 0.1628], ["N", 0.0, 0.5, 0.1762], ["N", 0.1667, 0.8333, 0.1762], ["N", 0.0, 0.0, 0.1762], ["N", 0.1667, 0.3333, 0.1762], ["N", 0.3333, 0.6667, 0.1762], ["N", 0.3333, 0.1667, 0.1762], ["N", 0.5, 0.5, 0.1762], ["N", 0.6667, 0.8333, 0.1762], ["N", 0.5, 0.0, 0.1762], ["N", 0.6667, 0.3333, 0.1762], ["N", 0.8333, 0.6667, 0.1762], ["N", 0.8333, 0.1667, 0.1762], ["Ga", 0.0, 0.5, 0.217], ["Ga", 0.1667, 0.8333, 0.217], ["Ga", 0.0, 0.0, 0.217], ["Ga", 0.1667, 0.3333, 0.217], ["Ga", 0.3333, 0.6667, 0.217], ["Ga", 0.3333, 0.1667, 0.217], ["Ga", 0.5, 0.5, 0.217], ["Ga", 0.6667, 0.8333, 0.217], ["Ga", 0.5, 0.0, 0.217], ["Ga", 0.6667, 0.3333, 0.217], ["Ga", 0.8333, 0.6667, 0.217], ["Ga", 0.8333, 0.1667, 0.217], ["N", 0.1667, 0.6667, 0.2304], ["N", 0.3333, 1.0, 0.2304], ["N", 0.1667, 0.1667, 0.2304], ["N", 0.3333, 0.5, 0.2304], ["N", 0.5, 0.8333, 0.2304], ["N", 0.5, 0.3333, 0.2304], ["N", 0.6667, 0.6667, 0.2304], ["N", 0.8333, 1.0, 0.2304], ["N", 0.6667, 0.1667, 0.2304], ["N", 0.8333, 0.5, 0.2304], ["N", 0.0, 0.8333, 0.2304], ["N", 1.0, 0.3333, 0.2304], ["H", 0.3333, 1.0, 0.2517], ["H", 0.1667, 0.1667, 0.2517], ["H", 0.3333, 0.5, 0.2517], ["H", 0.5, 0.8333, 0.2517], ["H", 0.6667, 0.6667, 0.2517], ["H", 0.6667, 0.1667, 0.2517], ["H", 0.8333, 0.5, 0.2517], ["H", 0.0, 0.8333, 0.2517], ["H", 1.0, 0.3333, 0.2517], ["Nb", 0.6071, 0.4343, 0.9364], ["Nb", 0.4798, 0.3649, 0.7807], ["O", 0.928, 0.0772, 0.9176], ["Nb", 0.9918, 0.6618, 0.6463], ["O", 0.841, 0.96, 0.8631], ["O", 0.0661, 0.2469, 0.8652], ["O", 0.1387, 0.3284, 0.7873], ["O", 0.6798, 0.3571, 0.8654], ["O", 0.3214, 0.1745, 0.6247], ["O", 0.9146, 0.3155, 0.9011], ["O", 0.2605, 0.2574, 0.6806], ["O", 0.2744, 0.5092, 0.6778], ["O", 0.5738, 0.8751, 0.7627], ["O", 0.4572, 0.4566, 0.625], ["O", 0.1674, 0.4766, 0.9201], ["O", 0.2339, 0.6559, 0.7475], ["B", 0.9406, 0.458, 0.7955], ["O", 0.3331, 0.658, 0.623], ["O", 0.9628, 0.7179, 0.7835], ["O", 0.3623, 0.6511, 0.9625], ["B", 0.8144, 0.6909, 0.9332], ["O", 0.1087, 0.1073, 0.8277], ["O", 0.82, 0.263, 0.7215], ["O", 0.1234, 0.0481, 0.9253], ["Nb", 0.0049, 0.4834, 0.9244], ["O", 0.1363, 0.8754, 0.7488], ["O", 0.7289, 0.6406, 0.7039], ["O", 0.5619, 0.6525, 0.8621], ["O", 0.6212, 0.4518, 0.8101], ["O", 0.5408, 0.0052, 0.9631], ["Nb", 0.2472, 0.2694, 0.8531], ["O", 0.2886, 0.8391, 0.793], ["Nb", 0.7536, 0.4927, 0.8374], ["O", 0.844, 0.6365, 0.6239], ["O", 0.9338, 0.8387, 0.7191], ["B", 0.8682, 0.7344, 0.7004], ["O", 0.9621, 0.0075, 0.9625], ["O", 0.0105, 0.1647, 0.7155], ["O", 0.805, 0.641, 0.9601], ["O", 0.6882, 0.8999, 0.6272], ["O", 0.518, 0.9763, 0.6245], ["B", 0.6553, 0.5093, 0.6928], ["O", 0.0194, 0.0238, 0.7713], ["O", 0.4279, 0.4845, 0.7692], ["O", 0.9037, 0.4772, 0.8219], ["O", 0.9288, 0.8025, 0.9224], ["O", 0.8369, 0.0081, 0.6673], ["O", 0.6606, 0.1068, 0.9214], ["B", 0.0017, 0.0436, 0.9359], ["O", 0.7438, 0.1473, 0.869], ["Nb", 0.3396, 0.5078, 0.9389], ["O", 0.4356, 0.6065, 0.9052], ["O", 0.6599, 0.321, 0.625], ["O", 0.9997, 0.4957, 0.9622], ["O", 0.8495, 0.2091, 0.622], ["Nb", 0.8972, 0.1284, 0.8815], ["O", 0.7122, 0.1545, 0.6728], ["O", 0.1503, 0.8297, 0.9619], ["Nb", 0.1425, 0.7391, 0.7686], ["Nb", 0.7166, 0.801, 0.8401], ["Nb", 0.1609, 0.1746, 0.7921], ["O", 0.6415, 0.3484, 0.9655], ["O", 0.1762, 0.6926, 0.6676], ["Nb", 0.4913, 0.8881, 0.7968], ["O", 0.6049, 0.3664, 0.7538], ["O", 0.3644, 0.6442, 0.7956], ["O", 0.7932, 0.1641, 0.9624], ["O", 0.141, 0.3435, 0.624], ["O", 0.2986, 0.9765, 0.9119], ["O", 0.0785, 0.5357, 0.7877], ["O", 0.5479, 0.4725, 0.6754], ["O", 0.2133, 0.3518, 0.9617], ["O", 0.751, 0.8173, 0.7555], ["O", 0.908, 0.5766, 0.7377], ["Nb", 0.1689, 0.3325, 0.7002], ["O", 0.7978, 0.8097, 0.8086], ["Nb", 0.2513, 0.5225, 0.7708], ["O", 0.8864, 0.4503, 0.6602], ["O", 0.004, 0.3057, 0.6776], ["Nb", 0.6853, 0.299, 0.6631], ["B", 0.8282, 0.9655, 0.6404], ["O", 0.4044, 0.3677, 0.9222], ["Nb", 0.3283, 0.6793, 0.6604], ["O", 0.49, 0.2173, 0.6681], ["B", 0.6823, 0.8843, 0.7474], ["Nb", 0.9937, 0.3547, 0.64], ["Nb", 0.711, 0.2584, 0.8965], ["B", 0.5719, 0.9117, 0.6392], ["O", 0.6999, 0.6097, 0.917], ["O", 0.5882, 0.8583, 0.8269], ["O", 0.6988, 0.4117, 0.6989], ["Nb", 0.935, 0.8389, 0.759], ["O", 0.3416, 0.452, 0.8668], ["O", 0.5147, 0.8409, 0.6637], ["O", 0.1244, 0.8054, 0.6239], ["O", 0.8425, 0.3712, 0.7768], ["O", 0.7225, 0.9671, 0.7234], ["O", 0.3447, 0.3106, 0.8179], ["B", 0.6643, 0.0917, 0.9501], ["Nb", 0.8339, 0.1169, 0.7], ["O", 0.0781, 0.67, 0.9104], ["O", 0.9339, 0.9757, 0.6249], ["Nb", 0.1211, 0.8453, 0.9255], ["O", 0.2945, 0.1814, 0.879], ["O", 0.7941, 0.4308, 0.9194], ["Nb", 0.3323, 0.1644, 0.9213], ["O", 0.5541, 0.0642, 0.8004], ["O", 0.8005, 0.661, 0.851], ["O", 0.9395, 0.7284, 0.6774], ["O", 0.5138, 0.5132, 0.962], ["O", 0.3439, 0.1599, 0.9601], ["B", 0.4498, 0.5754, 0.878], ["O", 0.2375, 0.4203, 0.733], ["Nb", 0.7845, 0.3963, 0.7401], ["O", 0.0342, 0.5244, 0.62], ["O", 0.5371, 0.2532, 0.9137], ["O", 0.3183, 0.188, 0.7724], ["Nb", 0.4026, 0.3131, 0.6521]]}, "definitions": "The barrier for holes is the channel's valence edge less the insulator's, and that for electrons is the insulator's conduction edge less the channel's. By our own rule, the glass's valence edge passes over one filled level for every 20 anions, which in oxides usually puts it 0.2 to 0.7 eV under the highest, and with nitrogen can put it further. Its conduction edge passes over up to as many empty levels that are spread over fewer than ten atoms.", "run_times": ["r²SCAN and HSE06 on the channel's crystal (4 atoms): 11 s on 16 vCPUs (Intel Xeon).", "melt, quench and vibrations of the glass with PET-MAD, 6 runs (109 atoms): 901 to 1,886 s each on 4 vCPUs (AMD EPYC, Intel Xeon).", "r²SCAN relaxation of the glass in the DFT code, 6 runs (109 atoms): 312 to 1,096 s each on 16 vCPUs (AMD EPYC, Intel Xeon).", "levels of the glass in the DFT code, once with HSE06 and twice with dielectric-dependent PBE0, 6 runs (109 atoms): 533 to 771 s each on 16 vCPUs (AMD EPYC, Intel Xeon).", "melt and quench of the insulator on the channel with PET-MAD, 10 runs (286 atoms): 765 to 1,437 s each on 16 vCPUs (AMD EPYC, Intel Xeon).", "r²SCAN relaxation of the stack in the DFT code, 10 runs (376 atoms): 682 to 1,207 s each on 16 vCPUs (Intel Xeon)."]}